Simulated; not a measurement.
{"material": "PbTiO₃/SrTi₀.₂₅Ge₀.₇₅O₃ on SrTiO₃(001)", "family": "junctions of perovskite oxides", "design": {"substrate": "SrTiO3", "face": "001", "first": "PbTiO3", "second": "SrTi0.25Ge0.75O3"}, "junction": "PbTiO₃/SrTi₀.₂₅Ge₀.₇₅O₃ on SrTiO₃(001)", "structure": "perovskite", "substrate": "SrTiO₃", "face": "(001)", "method": {"program": "dft", "version": "0.2.0 for most permittivities and relaxations of superlattices", "settings": "PAW at 520 eV. Each layer is relaxed in r²SCAN as a strained bulk crystal. Its band edges are those of a dielectric-dependent hybrid, which is PBE0 with its share of exact exchange set once to the inverse of the layer's electronic permittivity in r²SCAN. r²SCAN adds the shifts from a finer k-mesh and from spin–orbit coupling. The potentials at the atoms of an r²SCAN superlattice line up the two layers, whose middles are held while the interfaces relax, and the barriers are the mean of its two interfaces'."}, "check_against_measurements": {"summary": "The barrier for holes was compared with five measured junctions (Schafranek et al., 2011; Treske et al., 2015; Baniecki et al., 2017; Kim et al., 2019; Hoffmann et al., 2026), which are too few for a verdict. Two of the five are photoemission values that their authors think 0.3 and 0.4 eV too small, and two more junctions were left out since laboratories disagree. Its mean error was 0.58 eV in a value, more than the measured values' mean size of 0.34 eV, and 0.43 eV in a change between two junctions, which beats predicting no change (0.73 eV) only through one of the five. Two barriers calculated as 1.1 eV were measured as 0.16 and 0.30 eV, and one calculated as −0.54 eV as 0.15 eV. HSE06, which hadn't been chosen beforehand, did better on the same five, with 0.37 eV in a value and 0.16 eV in a change. The barrier for electrons did worse than predicting no change, with a mean error of 1.2 eV on six junctions, whose values were derived from valence offsets and gaps, or from tunnelling fits that their authors call underestimates (Kim et al., 2017 and 2019; Cho et al., 2021). Alloys and the gaps are unchecked.", "properties": {"barrier for holes": {"bar": "missed, with too few cases, an error in a change of 0.43 eV, against a bar of 0.35 and 0.73 for predicting no change, and an error in a value of 0.58 eV, against a bar of 0.17", "least_change_taken_as_resolved": "0.75 eV"}}, "failed": {"barrier for electrons": "an error in a change of 0.83 eV, against a bar of 0.13 and 0.27 for predicting no change"}}, "warnings": "An alloy is one small ordered cell, the interfaces are undoped, and the atoms don't vibrate. Whether a layer could be grown, or would relax its strain, separate or take another structure, is untested. Each bulk layer keeps a centre of inversion, so a ferroelectric is calculated unpolarised. The superlattice's free planes can polarise. In five junctions with a titanate, barring their moves in the plane changed the r²SCAN line-up by up to 0.05 eV. Relaxed in the DFT code's r²SCAN, eleven alloys' lattice constants lay from 0.1% below to 0.8% above the interpolated ones, so an alloy's strains can be out by that much. Two B cations in equal amounts are in rock-salt order, whose gap may be far from a random alloy's. The layers share an AO plane at one interface and a BO₂ plane at the other, and the barriers are the mean of the two. Those planes leave no charge even where the cations' valences differ, so any electron gas is left out.", "definitions": "The barrier for electrons is the second layer's conduction edge less the first's, and that for holes is the first's valence edge less the second's. Of the four methods, the last is the result, and the only one that the check against measurements speaks of. The substrate only sets the lattice in the plane. Strain is positive under tension, against a lattice that in an alloy is interpolated linearly between calculated ones.", "barriers_from_the_first_layer_into_the_second_eV": {"r²SCAN": {"electrons": 0.534, "holes": 0.288}, "HSE06": {"electrons": 0.359, "holes": 0.703}, "dielectric-dependent hybrid": {"electrons": 0.641, "holes": 1.044}, "that hybrid with spin–orbit coupling": {"electrons": 0.68, "holes": 1.034}}, "calculated_alignment": "straddling (type I)", "layers": [{"material": "PbTiO₃", "is_an_ordered_model_of_an_alloy": false, "strains_along_the_cell_vectors_in_the_plane_percent": [-0.72, -0.72], "principal_strains_in_the_plane_percent": [-0.72, -0.72], "strain_along_the_growth_percent": 0.75, "mean_bonds_A": {"Ti–O": 1.966}, "mean_B_O_B_angles_degrees": {"in the plane": 171.3, "across the plane": 179.8}, "electronic_permittivity_r2scan": 7.59, "share_of_exact_exchange": 0.132, "orbitals_of_the_edges_r2scan": {"valence": {"O 2p": 0.729, "Pb 6s": 0.269}, "conduction": {"Ti 3d": 0.999}}, "gap_eV": {"r²SCAN": 1.809, "HSE06": 2.621, "dielectric-dependent hybrid": 2.442, "that hybrid with spin–orbit coupling": 2.41}, "structure_before_relaxing_A": {"symbols": ["O", "O", "O", "O", "O", "O", "O", "O", "O", "O", "O", "O", "Ti", "Ti", "Ti", "Ti", "Pb", "Pb", "Pb", "Pb"], "cell": [[5.524, 0.0, 0.0], [0.0, 5.524, 0.0], [0.0, 0.0, 7.903139]], "positions": [[1.2429, 1.5191, -0.197571], [4.0049, 1.2429, 0.197571], [1.5191, 4.2811, -0.197571], [4.2811, 4.0049, 0.197571], [0.276211, 0.0, 1.975785], [2.485789, 2.762, 1.975785], [1.5191, 1.2429, 4.14914], [4.2811, 1.5191, 3.753999], [1.2429, 4.0049, 4.14914], [4.0049, 4.2811, 3.753999], [-0.276211, 0.0, 5.927354], [3.038211, 2.762, 5.927354], [0.0, 0.0, 0.0], [2.762, 2.762, 0.0], [0.0, 0.0, 3.951569], [2.762, 2.762, 3.951569], [2.762, 0.0, 1.975785], [0.0, 2.762, 1.975785], [2.762, 0.0, 5.927354], [0.0, 2.762, 5.927354]]}, "structure_after_relaxing_A": {"symbols": ["O", "O", "O", "O", "O", "O", "O", "O", "O", "O", "O", "O", "Ti", "Ti", "Ti", "Ti", "Pb", "Pb", "Pb", "Pb"], "cell": [[5.524, 0.0, 0.0], [0.0, 5.524, 0.0], [0.0, -0.000672, 7.927784]], "positions": [[1.275947, 1.485381, 7.925175], [4.037947, 1.275946, 0.002609], [1.486053, 4.247381, 7.925175], [4.248053, 4.037946, 0.002609], [0.004009, -0.000168, 1.981946], [2.757991, 2.761832, 1.981946], [1.486053, 1.27561, 3.966501], [4.248053, 1.485717, 3.961283], [1.275947, 4.03761, 3.966501], [4.037947, 4.247717, 3.961283], [5.519991, -0.000504, 5.945838], [2.766009, 2.761496, 5.945838], [-0.0, -0.0, -0.0], [2.762, 2.762, -0.0], [0.0, -0.000336, 3.963892], [2.762, 2.761664, 3.963892], [2.761705, -0.000168, 1.981946], [0.000295, 2.761832, 1.981946], [2.762295, -0.000504, 5.945838], [-0.000295, 2.761496, 5.945838]]}}, {"material": "SrTi₀.₂₅Ge₀.₇₅O₃", "is_an_ordered_model_of_an_alloy": true, "strains_along_the_cell_vectors_in_the_plane_percent": [2.03, 2.03], "principal_strains_in_the_plane_percent": [2.03, 2.03], "strain_along_the_growth_percent": -1.37, "mean_bonds_A": {"Ti–O": 1.969, "Ge–O": 1.919}, "mean_B_O_B_angles_degrees": {"in the plane": 180.0, "across the plane": 180.0}, "electronic_permittivity_r2scan": 4.53, "share_of_exact_exchange": 0.221, "orbitals_of_the_edges_r2scan": {"valence": {"O 2p": 1.0}, "conduction": {"O 2s": 0.181, "O 2p": 0.206, "Ti 4s": 0.029, "Ti 3d": 0.022, "Ge 4s": 0.55, "Sr 5s": 0.006}}, "gap_eV": {"r²SCAN": 2.63, "HSE06": 3.683, "dielectric-dependent hybrid": 4.127, "that hybrid with spin–orbit coupling": 4.123}, "structure_before_relaxing_A": {"symbols": ["O", "O", "O", "O", "O", "O", "O", "O", "O", "O", "O", "O", "Ti", "Ge", "Ge", "Ge", "Sr", "Sr", "Sr", "Sr"], "cell": [[5.524, 0.0, 0.0], [0.0, 5.524, 0.0], [0.0, 0.0, 7.565147]], "positions": [[1.2429, 1.5191, -0.189118], [4.0049, 1.2429, 0.189118], [1.5191, 4.2811, -0.189118], [4.2811, 4.0049, 0.189118], [0.276216, 0.0, 1.891287], [2.485784, 2.762, 1.891287], [1.2429, 1.5191, 3.971691], [4.0049, 1.2429, 3.593456], [1.5191, 4.2811, 3.971691], [4.2811, 4.0049, 3.593456], [-0.276216, 0.0, 5.673861], [3.038216, 2.762, 5.673861], [0.0, 0.0, 0.0], [2.762, 2.762, 0.0], [0.0, 0.0, 3.782574], [2.762, 2.762, 3.782574], [2.762, 0.0, 1.891287], [0.0, 2.762, 1.891287], [2.762, 0.0, 5.673861], [0.0, 2.762, 5.673861]]}, "structure_after_relaxing_A": {"symbols": ["O", "O", "O", "O", "O", "O", "O", "O", "O", "O", "O", "O", "Ti", "Ge", "Ge", "Ge", "Sr", "Sr", "Sr", "Sr"], "cell": [[5.524, 0.0, 0.0], [0.0, 5.524, 0.0], [-6.1e-05, -6.6e-05, 7.552254]], "positions": [[1.40467, 1.404738, 7.551756], [4.119176, 1.404715, 0.000456], [1.404764, 4.11922, 7.551797], [4.11927, 4.119196, 0.000498], [0.000668, -9e-06, 1.93235], [2.76111, 2.761917, 1.904357], [1.382997, 1.383132, 3.776714], [4.140759, 1.382972, 3.775597], [1.38318, 4.140962, 3.776656], [4.140943, 4.140802, 3.77554], [5.523272, -5.7e-05, 5.619904], [2.76283, 2.762017, 5.647897], [-0.0, 0.0, 0.0], [2.762, 2.762, 0.0], [-3e-05, -3.3e-05, 3.776127], [2.76197, 2.761967, 3.776127], [2.76188, 1.4e-05, 1.912869], [8.1e-05, 2.762011, 1.912841], [2.762059, -8e-05, 5.639385], [-0.000142, 2.761924, 5.639413]]}}], "superlattice": {"thicknesses_A": {"PbTiO₃": 21.8, "SrTi₀.₂₅Ge₀.₇₅O₃": 24.5}, "atoms_held": [1, 3, 6, 8, 11, 14, 17, 20, 23, 26, 29, 31, 34, 36, 39, 42, 45, 48, 51, 53, 56, 59, 63, 66, 70, 73, 76, 79, 82, 85, 89, 92, 95, 98, 102, 105, 108, 111, 115, 118], "structure_before_relaxing_A": {"symbols": ["O", "O", "O", "O", "O", "O", "O", "O", "O", "O", "O", "O", "O", "O", "O", "O", "O", "O", "O", "O", "O", "O", "O", "O", "O", "O", "O", "O", "O", "O", "O", "O", "O", "Ti", "Ti", "Ti", "Ti", "Ti", "Ti", "Ti", "Ti", "Ti", "Ti", "Ti", "Pb", "Pb", "Pb", "Pb", "Pb", "Pb", "Pb", "Pb", "Pb", "Pb", "Pb", "O", "O", "O", "O", "O", "O", "O", "O", "O", "O", "O", "O", "O", "O", "O", "O", "O", "O", "O", "O", "O", "O", "O", "O", "O", "O", "O", "O", "O", "O", "O", "O", "O", "O", "O", "O", "O", "O", "O", "Ti", "Ti", "Ti", "Ge", "Ge", "Ge", "Ge", "Ge", "Ge", "Ge", "Ge", "Ge", "Ge", "Sr", "Sr", "Sr", "Sr", "Sr", "Sr", "Sr", "Sr", "Sr", "Sr", "Sr", "Sr", "Sr"], "cell": [[5.524, 0.0, 0.0], [0.0, 5.524, 0.0], [-0.000198, -0.002062, 46.346232]], "positions": [[1.275749, 1.483991, 46.343622], [1.275947, 1.485381, 7.925175], [1.275947, 1.484709, 15.852959], [4.037947, 1.275274, 7.930393], [4.037947, 1.274602, 15.858177], [1.485855, 4.245991, 46.343622], [1.486053, 4.247381, 7.925175], [1.486053, 4.246709, 15.852959], [4.248053, 4.037274, 7.930393], [4.248053, 4.036602, 15.858177], [0.004009, 5.523832, 1.981946], [0.004009, 5.52316, 9.90973], [0.004009, 5.522488, 17.837514], [2.757991, 2.761832, 1.981946], [2.757991, 2.76116, 9.90973], [2.757991, 2.760488, 17.837514], [1.486053, 1.27561, 3.966501], [1.486053, 1.274938, 11.894285], [1.486053, 1.274266, 19.822069], [4.248053, 1.485717, 3.961283], [4.248053, 1.485045, 11.889067], [4.248053, 1.484373, 19.816851], [1.275947, 4.03761, 3.966501], [1.275947, 4.036938, 11.894285], [1.275947, 4.036266, 19.822069], [4.037947, 4.247717, 3.961283], [4.037947, 4.247045, 11.889067], [4.037947, 4.246373, 19.816851], [5.519991, 5.523496, 5.945838], [5.519991, 5.522824, 13.873622], [2.766009, 2.761496, 5.945838], [2.766009, 2.760824, 13.873622], [2.766009, 2.760152, 21.801406], [0.0, 0.0, 0.0], [0.0, 5.523328, 7.927784], [0.0, 5.522656, 15.855568], [2.762, 2.761328, 7.927784], [2.762, 2.760656, 15.855568], [0.0, 5.523664, 3.963892], [0.0, 5.522992, 11.891676], [0.0, 5.52232, 19.81946], [2.762, 2.761664, 3.963892], [2.762, 2.760992, 11.891676], [2.762, 2.76032, 19.81946], [2.761705, 5.523832, 1.981946], [2.761705, 5.52316, 9.90973], [2.761705, 5.522488, 17.837514], [0.000295, 2.761832, 1.981946], [0.000295, 2.76116, 9.90973], [0.000295, 2.760488, 17.837514], [2.762295, 5.523496, 5.945838], [2.762295, 5.522824, 13.873622], [5.523705, 2.761496, 5.945838], [5.523705, 2.760824, 13.873622], [5.523705, 2.760152, 21.801406], [1.404715, 1.402939, 23.688972], [1.404654, 1.402873, 31.241226], [1.404593, 1.402807, 38.79348], [4.11916, 1.40285, 23.689926], [4.119099, 1.402784, 31.24218], [4.119038, 1.402718, 38.794434], [4.119176, 1.404715, 0.000456], [1.404809, 4.117421, 23.689013], [1.404748, 4.117355, 31.241267], [1.404687, 4.117289, 38.793521], [4.119254, 4.117331, 23.689968], [4.119193, 4.117265, 31.242222], [4.119132, 4.117199, 38.794476], [4.11927, 4.119196, 0.000498], [0.000652, 5.522126, 25.62182], [0.000591, 5.52206, 33.174074], [0.00053, 5.521994, 40.726328], [2.761094, 2.760052, 25.593827], [2.761033, 2.759986, 33.146081], [2.760972, 2.75992, 40.698335], [1.382981, 1.381267, 27.466184], [1.38292, 1.381201, 35.018438], [1.382859, 1.381135, 42.570692], [4.140743, 1.381107, 27.465067], [4.140682, 1.381041, 35.017321], [4.140621, 1.380975, 42.569575], [1.383164, 4.139097, 27.466126], [1.383103, 4.139031, 35.01838], [1.383042, 4.138965, 42.570634], [4.140927, 4.138937, 27.46501], [4.140866, 4.138871, 35.017264], [4.140805, 4.138805, 42.569518], [5.523317, 5.522144, 21.75712], [5.523256, 5.522078, 29.309374], [5.523195, 5.522012, 36.861628], [5.523134, 5.521946, 44.413882], [2.762814, 2.760152, 29.337367], [2.762753, 2.760086, 36.889621], [2.762692, 2.76002, 44.441875], [-1.6e-05, 5.522135, 23.68947], [-7.7e-05, 5.522069, 31.241724], [-0.000138, 5.522003, 38.793978], [2.761984, 2.760135, 23.68947], [2.761923, 2.760069, 31.241724], [2.761862, 2.760003, 38.793978], [2.762, 2.762, 0.0], [-4.6e-05, 5.522102, 27.465597], [-0.000107, 5.522036, 35.017851], [-0.000168, 5.52197, 42.570105], [2.761954, 2.760102, 27.465597], [2.761893, 2.760036, 35.017851], [2.761832, 2.75997, 42.570105], [2.761864, 5.522149, 25.602339], [2.761803, 5.522083, 33.154593], [2.761742, 5.522017, 40.706847], [6.5e-05, 2.760146, 25.602311], [4e-06, 2.76008, 33.154565], [-5.7e-05, 2.760014, 40.706819], [2.762104, 5.522121, 21.776601], [2.762043, 5.522055, 29.328855], [2.761982, 5.521989, 36.881109], [2.761921, 5.521923, 44.433363], [5.523842, 2.760059, 29.328883], [5.523781, 2.759993, 36.881137], [5.52372, 2.759927, 44.433391]]}, "structure_after_relaxing_A": {"symbols": ["O", "O", "O", "O", "O", "O", "O", "O", "O", "O", "O", "O", "O", "O", "O", "O", "O", "O", "O", "O", "O", "O", "O", "O", "O", "O", "O", "O", "O", "O", "O", "O", "O", "Ti", "Ti", "Ti", "Ti", "Ti", "Ti", "Ti", "Ti", "Ti", "Ti", "Ti", "Pb", "Pb", "Pb", "Pb", "Pb", "Pb", "Pb", "Pb", "Pb", "Pb", "Pb", "O", "O", "O", "O", "O", "O", "O", "O", "O", "O", "O", "O", "O", "O", "O", "O", "O", "O", "O", "O", "O", "O", "O", "O", "O", "O", "O", "O", "O", "O", "O", "O", "O", "O", "O", "O", "O", "O", "O", "Ti", "Ti", "Ti", "Ge", "Ge", "Ge", "Ge", "Ge", "Ge", "Ge", "Ge", "Ge", "Ge", "Sr", "Sr", "Sr", "Sr", "Sr", "Sr", "Sr", "Sr", "Sr", "Sr", "Sr", "Sr", "Sr"], "cell": [[5.524, 0.0, 0.0], [0.0, 5.524, 0.0], [-0.000198, -0.002062, 46.346232]], "positions": [[1.394169, 1.413479, 46.358221], [1.275947, 1.485381, 7.925175], [1.271357, 1.489139, 15.853616], [4.037947, 1.275274, 7.930393], [4.035256, 1.27183, 15.85646], [1.410541, 4.127199, 46.354809], [1.486053, 4.247381, 7.925175], [1.488581, 4.249194, 15.852013], [4.248053, 4.037274, 7.930393], [4.25267, 4.031875, 15.857901], [-0.000639, 5.526743, 1.976284], [0.004009, 5.52316, 9.90973], [0.002645, 5.522351, 17.826269], [2.756983, 2.770632, 1.940435], [2.757991, 2.76116, 9.90973], [2.759254, 2.760551, 17.836554], [1.45366, 1.31006, 3.960242], [1.486053, 1.274938, 11.894285], [1.445544, 1.314924, 19.821286], [4.216376, 1.456778, 3.954604], [4.248053, 1.485045, 11.889067], [4.187335, 1.423862, 19.81727], [1.307164, 4.070911, 3.964312], [1.275947, 4.036938, 11.894285], [1.336707, 4.096794, 19.820429], [4.067528, 4.219205, 3.958472], [4.037947, 4.247045, 11.889067], [4.078543, 4.205578, 19.818501], [5.520277, 5.524481, 5.943864], [5.519991, 5.522824, 13.873622], [2.767467, 2.759432, 5.932479], [2.766009, 2.760824, 13.873622], [2.763791, 2.76017, 21.796689], [0.006271, -0.008004, 0.03401], [0.0, 5.523328, 7.927784], [-0.00012, 5.522555, 15.848963], [2.762, 2.761328, 7.927784], [2.762052, 2.760568, 15.859682], [0.003585, 5.513206, 3.967438], [0.0, 5.522992, 11.891676], [-0.000204, 5.522197, 19.794244], [2.764936, 2.753732, 3.949205], [2.762, 2.760992, 11.891676], [2.761531, 2.760182, 19.824224], [2.77419, 5.511913, 1.958361], [2.761705, 5.52316, 9.90973], [2.761744, 5.522299, 17.841491], [0.003839, 2.741997, 1.958191], [0.000295, 2.76116, 9.90973], [-7e-06, 2.760272, 17.833954], [2.761202, 5.525349, 5.931847], [2.762295, 5.522824, 13.873622], [5.522018, 2.760936, 5.931985], [5.523705, 2.760824, 13.873622], [5.523633, 2.760132, 21.788799], [1.405188, 1.401978, 23.697362], [1.404654, 1.402873, 31.241226], [1.404116, 1.402914, 38.798662], [4.107066, 1.390336, 23.698721], [4.119099, 1.402784, 31.24218], [4.118845, 1.402323, 38.799652], [4.110392, 1.399899, 0.016057], [1.416919, 4.130099, 23.696708], [1.404748, 4.117355, 31.241267], [1.40472, 4.11763, 38.798837], [4.11878, 4.118402, 23.699236], [4.119193, 4.117265, 31.242222], [4.119445, 4.117038, 38.799827], [4.123969, 4.115355, 0.012777], [0.000988, 5.522138, 25.631557], [0.000591, 5.52206, 33.174074], [0.000613, 5.522174, 40.737505], [2.760576, 2.760186, 25.595087], [2.761033, 2.759986, 33.146081], [2.76076, 2.759606, 40.707699], [1.384855, 1.382058, 27.470664], [1.38292, 1.381201, 35.018438], [1.38568, 1.379842, 42.585156], [4.140359, 1.383452, 27.469181], [4.140682, 1.381041, 35.017321], [4.141532, 1.384112, 42.583543], [1.38344, 4.136795, 27.470639], [1.383103, 4.139031, 35.01838], [1.381597, 4.136089, 42.584823], [4.138946, 4.138213, 27.469223], [4.140866, 4.138871, 35.017264], [4.137772, 4.139854, 42.583265], [5.52221, 5.522345, 21.765264], [5.523129, 5.522098, 29.310274], [5.523195, 5.522012, 36.861628], [5.521305, 5.523208, 44.430425], [2.762908, 2.760115, 29.341002], [2.762753, 2.760086, 36.889621], [2.762318, 2.761491, 44.464377], [-0.000426, 5.52217, 23.687357], [-7.7e-05, 5.522069, 31.241724], [-0.000123, 5.522046, 38.799348], [2.761891, 2.760174, 23.69187], [2.761923, 2.760069, 31.241724], [2.76177, 2.760082, 38.799418], [2.764049, 2.758743, 0.032779], [-7.9e-05, 5.522121, 27.468444], [-0.000107, 5.522036, 35.017851], [0.00027, 5.521121, 42.585705], [2.761864, 2.760138, 27.470264], [2.761893, 2.760036, 35.017851], [2.761958, 2.759944, 42.584679], [2.761684, 5.522158, 25.614323], [2.761803, 5.522083, 33.154593], [2.761765, 5.522202, 40.716328], [-2.7e-05, 2.760139, 25.608854], [4e-06, 2.76008, 33.154565], [-0.000342, 2.759879, 40.716334], [2.761787, 5.522133, 21.768399], [2.761981, 5.52211, 29.332221], [2.761982, 5.521989, 36.881109], [2.765214, 5.521412, 44.446658], [5.523852, 2.760093, 29.331454], [5.523781, 2.759993, 36.881137], [5.524019, 2.755887, 44.446716]]}}, "run_times": ["r²SCAN relaxation of a strained layer in the DFT code, 4 runs (20 atoms): 49 to 89 s each on 16 vCPUs (AMD EPYC, Intel Xeon).", "r²SCAN bands and permittivity of a strained layer in the DFT code, 2 runs (20 atoms): 108 to 157 s each on 16 vCPUs (Intel Xeon).", "r²SCAN, HSE06, dielectric-dependent hybrid and spin–orbit levels of a strained layer in the DFT code, 2 runs (20 atoms): 142 to 170 s each on 16 vCPUs (AMD EPYC).", "r²SCAN relaxation of the superlattice (120 atoms): 553 s on 16 vCPUs (Intel Xeon)."]}